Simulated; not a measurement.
{"formula": "YAgF4", "space_group": "I4_1md", "property": "Bader charges", "method": {"name": "r²SCAN, with Bader's analysis of the density", "program": "our DFT code", "known_error": "In our tests on over 100 crystals, our DFT code's and VASP's mean charges of an element differed by 0.01 e in the median, and by about 0.3 e at most, in perchlorates, where our DFT code's match a calculation with all the electrons."}, "notes": ["A Bader charge is not an oxidation state: in a salt it's usually smaller, and in an alloy it also counts how the atoms share the space.", "Our own script averages the atoms' charges, and gives any maximum of the density on a bond between two like atoms of a non-metal or metalloid to those atoms.", "The remaining notes are on the crystal's structure and ground state.", "r²SCAN puts Cu's and Ag's filled d levels too high, so such a compound's gap is typically 1 to 2 eV too narrow, and can close."], "caution": "The crystal's structure or ground state is in some doubt; see the notes after the results.", "values": {"mean_charges_e": {"Ag": 0.79, "Y": 2.4, "F": -0.8}, "mean_basin_volumes_Å3": {"Ag": 21.7, "Y": 12.7, "F": 16.9}}, "structure": {"cell": {"a": 7.39, "c": 7.483}, "sites": [["Ag", "4a", 0, 0, 0], ["Y", "4a", 0, 0, 0.4875], ["F", "8b", 0, 0.1977, 0.2816], ["F", "8b", 0, 0.2017, 0.709]], "relaxed_in": "r²SCAN", "starting_structure": "a calculated one from the Alexandria database"}, "ground_state": {"method": "r²SCAN", "program": "our DFT code", "energy_above_hull_meV_per_atom": 135, "magnetic_order": "none"}, "notes_on_the_results": {"notes": ["The remaining notes are on the crystal's structure and ground state.", "The crystal lies 135 meV per atom above another structure of this formula, one built by analogy with a form of KGdF₄, in space group Pnma."]}, "run_times": {"this_property": ["Our DFT code, r²SCAN single point with Bader charges (12 atoms, 192 k-points): 24 s on 4 vCPUs (Intel Xeon)."]}}